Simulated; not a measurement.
{"formula": "NaNpCl4", "space_group": "Imma", "property": "effective masses", "method": {"name": "r²SCAN+rVV10 without spin–orbit coupling or phonons, as the bare bands' conductivity masses, averaged over each edge's carriers at 300 K", "program": "The DFT code and BoltzTraP2 26.3.1"}, "notes": ["A carrier's mass is the harmonic mean over directions.", "The distance to the next band is the least at one k-point, among the states within 0.1 eV of the edge.", "The masses are averaged over magnetic domains.", "The moments are held in their order, which a real crystal may have lost at 300 K. Another order, even of nearly the same energy, can halve or double a heavy mass.", "Values are capped at 50 mₑ. A heavier mass is only rough, and the interpolation's noise can make it far too light.", "In reality an actinide's 5f bands are much changed by spin–orbit coupling and by correlation, which are left out, so the figures for any edge that is made of them are only a rough guide.", "The remaining notes are on the crystal's structure and ground state.", "A partly filled 5f shell has several states in r²SCAN, and a calculation can end in one that is up to 0.1 eV per atom above the lowest, with another gap and another ranking of the magnetic orders.", "The ground state's moments on neptunium are the spins alone, without the orbital moments that spin–orbit coupling brings. The real moments on neptunium, and their order, may be quite different, or they may vanish.", "r²SCAN puts the filled 5f levels of neptunium too high and the empty ones too low, so the real gap may be much wider than r²SCAN's, as it was by 1.5 to 2 eV in our tests of three dioxides.", "With spin–orbit coupling a gap in r²SCAN+rVV10 is usually too narrow, so it needn't be nearer the real one than the gap without.", "r²SCAN+rVV10 can choose the wrong magnetic order, or give one to a crystal that really has none."], "caution": "Some of these results are doubtful; see the notes after them.", "values": {"electron_mass_mₑ": "over 50", "electron_masses_by_direction_mₑ": {"along b": "over 50", "along c": "over 50", "along a": "over 50"}, "electron_density_of_states_mass_mₑ": 30, "effective_density_of_conduction_states_at_300_K_per_cm3": 4.1e+21, "distance_to_the_next_conduction_band_of_its_spin_eV": 0.0, "hole_mass_mₑ": "over 50", "hole_masses_by_direction_mₑ": {"along c": "over 50", "along b": "over 50", "along a": "over 50"}, "hole_density_of_states_mass_mₑ": 21, "effective_density_of_valence_states_at_300_K_per_cm3": 2.5e+21, "distance_to_the_next_valence_band_of_its_spin_eV": 0.0}, "structure": {"cell": {"a": 7.709, "b": 8.454, "c": 11.297}, "sites": [["Na", "4c", 0.25, 0.25, 0.25], ["Np", "4a", 0, 0, 0], ["Cl", "8h", 0, 0.0221, 0.2381], ["Cl", "8i", 0.2358, 0.25, 0.0015]], "relaxed_in": "r²SCAN+rVV10", "starting_structure": "a calculated one from the Alexandria database"}, "ground_state": {"method": "r²SCAN+rVV10", "program": "dft", "energy_above_hull_meV_per_atom": 122, "magnetic_order": "antiferromagnetic", "kind_of_order_is_decided_in_this_method": false}, "notes_on_the_results": {"notes": ["Electrons: 180 mₑ along b, 3700 along c and 7400 along a, with a harmonic mean of 500. Their density-of-states mass, with all bands and valleys, is 29.9 mₑ. Two bands of one spin meet at the edge, to within 5 meV.", "Holes: 64 mₑ along c, 75 along b and 140 along a, with a harmonic mean of 83. Their density-of-states mass, with all bands and valleys, is 21.3 mₑ. At the edge's own wavevector, the next band of its spin lies 0.01 eV lower. Among the states within 0.1 eV of the edge, that vertical distance falls to zero.", "The gap of these bands, 1.88 eV, is well under HSE06's, 3.74, so their edges may be other states than the real ones, or have other shapes.", "The magnetic cell is twice as large as the crystal's primitive cell. That folds the bands, so the next band can be the same one, brought from another wavevector.", "The remaining notes are on the crystal's structure and ground state.", "Its orders lie further apart than couplings of spins could put them, mostly by their fillings of the 5f orbitals, so the order is in doubt."], "on_the_method": {"known_error": "We have no test on magnets or on bands as narrow as its electrons' and holes', whose masses depend strongly on the functional, and whose real carriers often hop as small polarons."}}, "run_times": {"this_property": ["r²SCAN+rVV10 single point with band energies, 4 runs (24 atoms, 63 k-points, spin-polarised): from 6.1 min (bands at 40 k-points) to 11 min (bands at 320 k-points) on 16 vCPUs (Intel Xeon), summing to 33 min.", "BoltzTraP2, band interpolation and Boltzmann transport (24 atoms, 28 bands, 24 irreducible k-points): 4 s on 4 vCPUs (AMD EPYC).", "Together these used 8.9 vCPU-hours."]}}